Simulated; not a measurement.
{"formula": "C2H4AgN5O5", "space_group": "Cc", "property": "Seebeck coefficient against doping and temperature", "of": {"carriers": "electrons"}, "method": {"name": "Boltzmann equation at a constant relaxation time, on HSE06's bands with spin–orbit coupling, as our own script fitted them to its levels and r²SCAN's", "program": "The DFT code and BoltzTraP2 26.3.1", "known_error": "In our only tests with gaps over 1 eV in r²SCAN, on three oxides and TiCoSb, whose gaps reach 2.2 eV, it fell short of all 14 measured coefficients, typically by a third."}, "notes": ["BoltzTraP2 interpolated the bands from 90 k-points that symmetry leaves distinct, and misses further points near the edges by about 1 meV.", "Each mass is that of one parabolic band with as many electrons and the same conductivity or Seebeck coefficient.", "The values without an axis are for grains of all orientations side by side. In so low a symmetry the axes are the conductivity's principal ones, which are found anew at each doping and temperature.", "While one sign of carrier conducts, the coefficient depends on how the relaxation time changes with energy, and not on its length. The second set of values has scattering in proportion to the density of states, which in doped crystals missed measurements by more, nearly always falling short, and sometimes had the wrong sign.", "Doping only moves the Fermi level in the static crystal's bands, which is crude at 10²¹ per cm³. Phonon drag and polarons are left out, and whether the crystal can be so doped or so heated isn't calculated.", "The remaining notes are on the crystal's structure and ground state.", "r²SCAN+rVV10 puts Cu's and Ag's filled d levels too high, so such a compound's gap is typically 0.6 to 1.1 eV too narrow, and can close."], "caution": "Some of these results are doubtful; see the notes after them.", "values": {"net_doping_per_cm3": [1e+18, 1e+19, 1e+20, 1e+21], "seebeck_coefficient_microvolt_per_K": {"300 K": [-769, -570, -372, -172], "600 K": [-811, -613, -414, -214], "900 K": [-826, -628, -429, -227]}, "seebeck_coefficient_with_scattering_by_density_of_states_microvolt_per_K": {"300 K": [-798, -600, -403, -219], "600 K": [-871, -673, -474, -276], "900 K": [-872, -673, -474, -271]}, "seebeck_coefficient_by_axis_microvolt_per_K": {"best conducting": {"300 K": [-778, -579, -381, -182], "600 K": [-820, -622, -423, -223], "900 K": [-832, -634, -435, -233]}, "second": {"300 K": [-741, -543, -344, -136], "600 K": [-771, -572, -373, -169], "900 K": [-790, -592, -393, -190]}, "third": {"300 K": [-739, -540, -341, -137], "600 K": [-772, -574, -375, -172], "900 K": [-791, -593, -394, -192]}}, "conductivity_over_relaxation_time_1e18_per_ohm_m_s": {"300 K": [0.0023, 0.023, 0.22, 2.0], "600 K": [0.0016, 0.016, 0.16, 1.5], "900 K": [0.0014, 0.014, 0.14, 1.3]}, "conductivity_over_relaxation_time_by_axis_1e18_per_ohm_m_s": {"best conducting": {"300 K": [0.0051, 0.051, 0.51, 4.6], "600 K": [0.004, 0.04, 0.39, 3.8], "900 K": [0.0035, 0.035, 0.35, 3.4]}, "second": {"300 K": [0.00097, 0.0097, 0.095, 0.8], "600 K": [0.00052, 0.0052, 0.052, 0.45], "900 K": [0.00037, 0.0037, 0.036, 0.33]}, "third": {"300 K": [0.00068, 0.0068, 0.067, 0.55], "600 K": [0.00037, 0.0037, 0.036, 0.32], "900 K": [0.00026, 0.0026, 0.026, 0.23]}}, "fermi_level_above_the_conduction_band_bottom_eV": {"300 K": [-0.19, -0.13, -0.07, 0.0], "600 K": [-0.41, -0.29, -0.17, -0.05], "900 K": [-0.64, -0.46, -0.29, -0.1]}, "conductivity_mass_in_electron_masses": {"300 K": [12, 13, 13, 14], "600 K": [17, 17, 18, 19], "900 K": [21, 21, 21, 22]}, "seebeck_mass_in_electron_masses": {"300 K": [8.4, 8.4, 8.3, 7.5], "600 K": [5.9, 5.9, 5.8, 5.4], "900 K": [4.4, 4.4, 4.3, 4.0]}, "highest_power_factor_over_relaxation_time_1e10_W_per_m_K2_s": {"300 K": 6.0, "600 K": 6.9, "900 K": 6.8}, "doping_at_that_power_factor_per_cm3": {"300 K": 8e+20, "600 K": 1e+21, "900 K": 1e+21}, "seebeck_coefficient_at_that_power_factor_microvolt_per_K": {"300 K": -192, "600 K": -214, "900 K": -227}, "gap_of_these_bands_eV": 4.54}, "structure": {"cell": {"a": 9.92, "b": 12.401, "c": 5.358, "beta": 91.79}, "sites": [["Ag", "4a", -0.0053, 0.0867, -0.0057], ["C", "4a", 0.0799, 0.3245, 0.7015], ["C", "4a", 0.187, 0.3999, 0.3729], ["O", "4a", 0.0647, 0.2827, 0.9048], ["O", "4a", 0.101, 0.106, 0.506], ["O", "4a", 0.2229, 0.0389, 0.0064], ["O", "4a", 0.2763, 0.425, 0.2306], ["O", "4a", 0.3197, 0.1181, 0.5049], ["N", "4a", 0.051, 0.4166, 0.3408], ["N", "4a", 0.203, 0.3495, 0.6004], ["N", "4a", 0.215, 0.0631, 0.5066], ["N", "4a", 0.3277, 0.3315, 0.7167], ["N", "4a", 0.4849, 0.1423, 0.0272], ["H", "4a", 0.0094, 0.4049, 0.1661], ["H", "4a", 0.3234, 0.3582, 0.8969], ["H", "4a", 0.3456, 0.2505, 0.7129], ["H", "4a", 0.3961, 0.1085, 0.0815]], "relaxed_in": "r²SCAN+rVV10", "starting_structure": "a measured one from the Crystallography Open Database"}, "ground_state": {"method": "r²SCAN+rVV10", "program": "dft", "energy_above_hull_meV_per_atom": 408, "magnetic_order": "none"}, "notes_on_the_results": {"notes": ["The electrons are so heavy that they may hop rather than move in bands, which the calculation assumes.", "The bands are r²SCAN's, corrected by a fit to HSE06's own levels at 36 k-points. Near the edges the fit misses a point that is left out of it by about 5 meV, on average.", "The bands have a gap of 4.54 eV, against a gap of 3.16 eV in r²SCAN with spin–orbit coupling.", "Within 0.3 eV of their bottom, the conduction bands have minima at a point near k = (0.44, 0.02, 0.35) (2 valleys). Here k is in the reciprocal axes of the conventional cell. Valleys with a barrier of under 15 meV between them count as one.", "The highest power factor is sought among the dopings of 10¹⁷ to 10²¹ per cm³ that give the coefficient the carriers' own sign, and leave the Fermi level within 0.5 eV of the gap. At 600 and 900 K it is still rising at one of those limits.", "The remaining notes are on the crystal's structure and ground state.", "Its volume ends 6% smaller than in the measured structure from which it began. The calculation leaves out thermal and zero-point expansion."]}, "run_times": {"this_property": ["r²SCAN single point (34 atoms, 30 k-points): 20 s on 4 vCPUs (AMD EPYC).", "r²SCAN single point (34 atoms, 120 k-points): 15 s on 16 vCPUs (AMD EPYC).", "r²SCAN single point with band energies, 3 runs (34 atoms, 30 k-points): from 17 s (bands at 54 k-points) to 22 s (bands at 17 k-points) on 16 vCPUs, summing to 59 s.", "r²SCAN+SOC single point with band energies, 4 runs (34 atoms, 30 k-points): from 35 s (bands at 6 k-points) to 88 s (bands at 79 k-points) on 16 vCPUs (Intel Xeon), summing to 3.7 min.", "Gaussian-process model of a hybrid's correction to the bands, 3 runs: 1 to 2 s each on 4 vCPUs (AMD EPYC), summing to 5 s.", "HSE06+SOC single point with band energies, 3 runs (34 atoms, 12 k-points, light settings): from 2.8 min (bands at 9 k-points) to 6.0 min (bands at 12 k-points) on 32 vCPUs (Intel Xeon), summing to 12 min.", "BoltzTraP2, band interpolation and Boltzmann transport (34 atoms, 26 bands, 90 irreducible k-points): 6 s on 4 vCPUs (AMD EPYC).", "BoltzTraP2, band interpolation and search for valleys (34 atoms, 26 bands, 90 irreducible k-points): 2 s on 4 vCPUs (AMD EPYC).", "Together these used 7.5 vCPU-hours."]}}